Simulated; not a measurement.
{"formula": "BeTe", "space_group": "F-43m", "property": "permittivity and refractive index", "units": {}, "notes": ["The starting structure is a calculated one from the Materials Project, with 2 atoms in the primitive cell.", "A method without structure_from relaxed the crystal itself. Its time sums all of its runs on this crystal, with any search of magnetic orders. A method with structure_from starts from that ground state, whose runs its time leaves out, and so does one with relaxed_again_from, which then relaxes the crystal by its own method. Runs on elements and free atoms, which many crystals share, are mostly left out too. Machines differ, so like runs' times can differ severalfold. K-points are counted before symmetry."], "caution": "Some of these results are doubtful; see the notes after them.", "calculated": {"the local density approximation": [{"method": "LDA", "program": "our DFT code", "structure_from": "LDA", "calculation": "the dielectric response", "qualified_as": {"refractive index": "of the electrons alone, at long wavelengths", "birefringence": "of the electrons alone, at long wavelengths; in size"}, "caution": "Some of these results are doubtful; see the notes after them.", "values": {"static permittivity": 8.42, "electronic permittivity": 7.5, "refractive index": 2.74, "birefringence": 0.0}, "vCPU_hours": 0.0067, "longest_run": "Our DFT code, LDA DFPT Γ-point phonons, permittivity and Born charges with their ground state (2 atoms, 6×6×6 k-mesh, 6×6×6 k-mesh for the field's response in a reduced basis): 6 s on 4 vCPUs (Intel Xeon)"}], "GGAs": [{"method": "BLYP", "program": "our DFT code", "structure_from": "BLYP", "calculation": "the dielectric response", "qualified_as": {"refractive index": "of the electrons alone, at long wavelengths", "birefringence": "of the electrons alone, at long wavelengths; in size"}, "caution": "Some of these results are doubtful; see the notes after them.", "values": {"static permittivity": 8.61, "electronic permittivity": 7.06, "refractive index": 2.66, "birefringence": 0.0}, "vCPU_hours": 0.013, "longest_run": "Our DFT code, BLYP DFPT Γ-point phonons, permittivity and Born charges with their ground state (2 atoms, 6×6×6 k-mesh, 6×6×6 k-mesh for the field's response in a reduced basis): 12 s on 4 vCPUs (Intel Xeon)"}, {"method": "PBE", "program": "our DFT code", "structure_from": "PBE", "calculation": "the dielectric response", "qualified_as": {"refractive index": "of the electrons alone, at long wavelengths", "birefringence": "of the electrons alone, at long wavelengths; in size"}, "caution": "Some of these results are doubtful; see the notes after them.", "values": {"static permittivity": 8.57, "electronic permittivity": 7.41, "refractive index": 2.72, "birefringence": 0.0}, "vCPU_hours": 0.029, "longest_run": "Our DFT code, PBE DFPT Γ-point phonons, permittivity and Born charges with their ground state (2 atoms, 6×6×6 k-mesh, 6×6×6 k-mesh for the field's response in a reduced basis): 26 s on 4 vCPUs (Intel Xeon)"}, {"method": "PBEsol", "program": "our DFT code", "structure_from": "PBEsol", "calculation": "the dielectric response", "qualified_as": {"refractive index": "of the electrons alone, at long wavelengths", "birefringence": "of the electrons alone, at long wavelengths; in size"}, "values": {"static permittivity": 8.56, "electronic permittivity": 7.53, "refractive index": 2.74, "birefringence": 0.0}, "vCPU_hours": 0.032, "longest_run": "Our DFT code, PBEsol DFPT Γ-point phonons, permittivity and Born charges with their ground state (2 atoms, 6×6×6 k-mesh, 6×6×6 k-mesh for the field's response in a reduced basis): 29 s on 4 vCPUs (Intel Xeon)"}, {"method": "PBEsol", "program": "our DFT code", "structure_from": "r²SCAN", "calculation": "the electrons' response", "qualified_as": {"electronic permittivity": "on the structure from r²SCAN", "refractive index": "on the structure from r²SCAN, of the electrons alone, at long wavelengths", "birefringence": "on the structure from r²SCAN, of the electrons alone, at long wavelengths; in size"}, "values": {"electronic permittivity": 7.48, "refractive index": 2.74, "birefringence": 0.0}, "vCPU_hours": 0.011, "longest_run": "Our DFT code, PBEsol DFPT permittivity and Born charges with their ground state (2 atoms, 6×6×6 k-mesh, 6×6×6 k-mesh for the field's response in a reduced basis): 9 s on 4 vCPUs (Intel Xeon)"}, {"method": "revPBE", "program": "our DFT code", "structure_from": "revPBE", "calculation": "the dielectric response", "qualified_as": {"refractive index": "of the electrons alone, at long wavelengths", "birefringence": "of the electrons alone, at long wavelengths; in size"}, "caution": "Some of these results are doubtful; see the notes after them.", "values": {"static permittivity": 8.62, "electronic permittivity": 7.33, "refractive index": 2.71, "birefringence": 0.0}, "vCPU_hours": 0.0089, "longest_run": "Our DFT code, revPBE DFPT Γ-point phonons, permittivity and Born charges with their ground state (2 atoms, 6×6×6 k-mesh, 6×6×6 k-mesh for the field's response in a reduced basis): 8 s on 4 vCPUs (Intel Xeon)"}, {"method": "RPBE", "program": "our DFT code", "structure_from": "RPBE", "calculation": "the dielectric response", "qualified_as": {"refractive index": "of the electrons alone, at long wavelengths", "birefringence": "of the electrons alone, at long wavelengths; in size"}, "caution": "Some of these results are doubtful; see the notes after them.", "values": {"static permittivity": 8.61, "electronic permittivity": 7.3, "refractive index": 2.7, "birefringence": 0.0}, "vCPU_hours": 0.013, "longest_run": "Our DFT code, RPBE DFPT Γ-point phonons, permittivity and Born charges with their ground state (2 atoms, 6×6×6 k-mesh, 6×6×6 k-mesh for the field's response in a reduced basis): 12 s on 4 vCPUs (Intel Xeon)"}], "GGAs with dispersion forces": [{"method": "PBE+D3", "program": "our DFT code", "structure_from": "PBE+D3", "calculation": "the dielectric response", "qualified_as": {"refractive index": "of the electrons alone, at long wavelengths", "birefringence": "of the electrons alone, at long wavelengths; in size"}, "caution": "Some of these results are doubtful; see the notes after them.", "values": {"static permittivity": 8.43, "electronic permittivity": 7.5, "refractive index": 2.74, "birefringence": 0.0}, "vCPU_hours": 0.018, "longest_run": "Our DFT code, PBE+D3 DFPT Γ-point phonons, permittivity and Born charges with their ground state (2 atoms, 6×6×6 k-mesh, 6×6×6 k-mesh for the field's response in a reduced basis): 16 s on 4 vCPUs (Intel Xeon)"}, {"method": "revPBE+D3", "program": "our DFT code", "structure_from": "revPBE+D3", "calculation": "the dielectric response", "qualified_as": {"refractive index": "of the electrons alone, at long wavelengths", "birefringence": "of the electrons alone, at long wavelengths; in size"}, "caution": "Some of these results are doubtful; see the notes after them.", "values": {"static permittivity": 8.35, "electronic permittivity": 7.51, "refractive index": 2.74, "birefringence": 0.0}, "vCPU_hours": 0.023, "longest_run": "Our DFT code, revPBE+D3 DFPT Γ-point phonons, permittivity and Born charges with their ground state (2 atoms, 6×6×6 k-mesh, 6×6×6 k-mesh for the field's response in a reduced basis): 21 s on 4 vCPUs (Intel Xeon)"}], "meta-GGAs": [{"method": "r²SCAN", "program": "our DFT code", "structure_from": "r²SCAN", "calculation": "the dielectric response", "qualified_as": {"refractive index": "of the electrons alone, at long wavelengths", "birefringence": "of the electrons alone, at long wavelengths; in size"}, "values": {"static permittivity": 8.18, "electronic permittivity": 6.88, "refractive index": 2.62, "birefringence": 0.0}, "vCPU_hours": 0.02, "longest_run": "Our DFT code, r²SCAN DFPT Γ-point phonons, permittivity and Born charges with their ground state (2 atoms, 6×6×6 k-mesh, 6×6×6 k-mesh for the field's response in a reduced basis): 18 s on 4 vCPUs (Intel Xeon)"}, {"method": "r²SCAN", "program": "VASP 6.6.1", "structure_from": "r²SCAN", "calculation": "the dielectric response", "qualified_as": {"refractive index": "of the electrons alone, at long wavelengths", "birefringence": "of the electrons alone, at long wavelengths; in size"}, "notes": ["VASP calculated the response to a field from finite fields, and the vibrations at Γ from displacements in r²SCAN, for the crystal as our DFT code relaxed it."], "values": {"static permittivity": 8.09, "electronic permittivity": 6.82, "refractive index": 2.61, "birefringence": 0.0}}, {"method": "r²SCAN", "program": "our DFT code", "structure_from": "r²SCAN+rVV10", "calculation": "the dielectric response", "qualified_as": {"refractive index": "of the electrons alone, at long wavelengths", "birefringence": "of the electrons alone, at long wavelengths; in size"}, "values": {"electronic permittivity": 6.9, "refractive index": 2.63, "birefringence": 0.0}, "vCPU_hours": 0.029, "longest_run": "Our DFT code, r²SCAN+rVV10 finite-difference Γ-point phonons with their ground state (2 atoms, 6×6×6 k-mesh): 13 s on 4 vCPUs (Intel Xeon)", "time_is_shared_with": ["r²SCAN+rVV10"]}, {"method": "r²SCAN", "program": "our DFT code", "structure_from": "r²SCAN+D4", "calculation": "the dielectric response", "qualified_as": {"refractive index": "of the electrons alone, at long wavelengths", "birefringence": "of the electrons alone, at long wavelengths; in size"}, "values": {"electronic permittivity": 6.9, "refractive index": 2.63, "birefringence": 0.0}, "vCPU_hours": 0.024, "longest_run": "Our DFT code, r²SCAN DFPT permittivity and Born charges with their ground state (2 atoms, 6×6×6 k-mesh, 6×6×6 k-mesh for the field's response in a reduced basis): 19 s on 4 vCPUs (Intel Xeon)", "time_is_shared_with": ["r²SCAN+D4"]}, {"method": "r²SCAN with independent particles and r²SCAN's gap", "program": "our DFT code", "structure_from": "r²SCAN", "calculation": "an absorption spectrum", "values": {"electronic permittivity": 7.11}, "vCPU_hours": 0.0078, "longest_run": "Our DFT code, r²SCAN single point with independent-particle optics (2 atoms, 7×7×7 k-mesh, 10 empty bands): 5 s on 4 vCPUs (Intel Xeon)", "time_is_shared_with": ["r²SCAN with independent particles and r²SCAN's gap, at 589 nm", "r²SCAN with independent particles and r²SCAN's gap, at long wavelengths"]}, {"method": "r²SCAN with independent particles and r²SCAN's gap, at 589 nm", "program": "our DFT code", "structure_from": "r²SCAN", "calculation": "an absorption spectrum", "qualified_as": {"birefringence": "in size"}, "values": {"refractive index": 2.84, "birefringence": 0.0}, "vCPU_hours": 0.0078, "longest_run": "Our DFT code, r²SCAN single point with independent-particle optics (2 atoms, 7×7×7 k-mesh, 10 empty bands): 5 s on 4 vCPUs (Intel Xeon)", "time_is_shared_with": ["r²SCAN with independent particles and r²SCAN's gap", "r²SCAN with independent particles and r²SCAN's gap, at long wavelengths"]}, {"method": "r²SCAN with independent particles and r²SCAN's gap, at long wavelengths", "program": "our DFT code", "structure_from": "r²SCAN", "calculation": "an absorption spectrum", "qualified_as": {"birefringence": "in size"}, "values": {"refractive index": 2.67, "birefringence": 0.0}, "vCPU_hours": 0.0078, "longest_run": "Our DFT code, r²SCAN single point with independent-particle optics (2 atoms, 7×7×7 k-mesh, 10 empty bands): 5 s on 4 vCPUs (Intel Xeon)", "time_is_shared_with": ["r²SCAN with independent particles and r²SCAN's gap", "r²SCAN with independent particles and r²SCAN's gap, at 589 nm"]}, {"method": "r²SCAN with spin–orbit coupling, by independent particles and with the shift to HSE06's gap", "program": "our DFT code", "structure_from": "r²SCAN", "calculation": "an absorption spectrum with spin–orbit coupling", "values": {"electronic permittivity": 6.7}, "vCPU_hours": 0.43, "longest_run": "Our DFT code, r²SCAN+SOC single point with independent-particle optics (2 atoms, 7×7×7 k-mesh, 42×42×42 k-mesh for the optics, 20 empty bands): 74 s on 16 vCPUs (Intel Xeon)", "time_is_shared_with": ["r²SCAN with spin–orbit coupling, by independent particles and with the shift to HSE06's gap, at 589 nm", "r²SCAN with spin–orbit coupling, by independent particles and with the shift to HSE06's gap, at long wavelengths"]}, {"method": "r²SCAN with spin–orbit coupling, by independent particles and with the shift to HSE06's gap, at 589 nm", "program": "our DFT code", "structure_from": "r²SCAN", "calculation": "an absorption spectrum with spin–orbit coupling", "qualified_as": {"birefringence": "in size"}, "values": {"refractive index": 2.73, "birefringence": 0.0}, "vCPU_hours": 0.43, "longest_run": "Our DFT code, r²SCAN+SOC single point with independent-particle optics (2 atoms, 7×7×7 k-mesh, 42×42×42 k-mesh for the optics, 20 empty bands): 74 s on 16 vCPUs (Intel Xeon)", "time_is_shared_with": ["r²SCAN with spin–orbit coupling, by independent particles and with the shift to HSE06's gap", "r²SCAN with spin–orbit coupling, by independent particles and with the shift to HSE06's gap, at long wavelengths"]}, {"method": "r²SCAN with spin–orbit coupling, by independent particles and with the shift to HSE06's gap, at long wavelengths", "program": "our DFT code", "structure_from": "r²SCAN", "calculation": "an absorption spectrum with spin–orbit coupling", "qualified_as": {"birefringence": "in size"}, "values": {"refractive index": 2.59, "birefringence": 0.0}, "vCPU_hours": 0.43, "longest_run": "Our DFT code, r²SCAN+SOC single point with independent-particle optics (2 atoms, 7×7×7 k-mesh, 42×42×42 k-mesh for the optics, 20 empty bands): 74 s on 16 vCPUs (Intel Xeon)", "time_is_shared_with": ["r²SCAN with spin–orbit coupling, by independent particles and with the shift to HSE06's gap", "r²SCAN with spin–orbit coupling, by independent particles and with the shift to HSE06's gap, at 589 nm"]}, {"method": "r²SCAN+D3", "program": "our DFT code", "structure_from": "r²SCAN+D3", "calculation": "the dielectric response", "qualified_as": {"refractive index": "of the electrons alone, at long wavelengths", "birefringence": "of the electrons alone, at long wavelengths; in size"}, "caution": "Some of these results are doubtful; see the notes after them.", "values": {"static permittivity": 8.11, "electronic permittivity": 6.92, "refractive index": 2.63, "birefringence": 0.0}, "vCPU_hours": 0.026, "longest_run": "Our DFT code, r²SCAN+D3 DFPT Γ-point phonons, permittivity and Born charges with their ground state (2 atoms, 6×6×6 k-mesh, 6×6×6 k-mesh for the field's response in a reduced basis): 23 s on 4 vCPUs (Intel Xeon)"}, {"method": "r²SCAN+D4", "program": "our DFT code", "structure_from": "r²SCAN+D4", "calculation": "the dielectric response", "values": {"static permittivity": 8.13}, "vCPU_hours": 0.024, "longest_run": "Our DFT code, r²SCAN DFPT permittivity and Born charges with their ground state (2 atoms, 6×6×6 k-mesh, 6×6×6 k-mesh for the field's response in a reduced basis): 19 s on 4 vCPUs (Intel Xeon)", "time_is_shared_with": ["r²SCAN"]}, {"method": "r²SCAN+rVV10", "program": "our DFT code", "structure_from": "r²SCAN+rVV10", "calculation": "the dielectric response", "values": {"static permittivity": 8.14}, "vCPU_hours": 0.029, "longest_run": "Our DFT code, r²SCAN+rVV10 finite-difference Γ-point phonons with their ground state (2 atoms, 6×6×6 k-mesh): 13 s on 4 vCPUs (Intel Xeon)", "time_is_shared_with": ["r²SCAN"]}], "hybrid functionals": [{"method": "B3LYP", "program": "our DFT code", "structure_from": "B3LYP", "calculation": "the dielectric response", "qualified_as": {"refractive index": "of the electrons alone, at long wavelengths", "birefringence": "of the electrons alone, at long wavelengths; in size"}, "caution": "Some of these results are doubtful; see the notes after them.", "values": {"static permittivity": 8.03, "electronic permittivity": 6.55, "refractive index": 2.56, "birefringence": 0.0}, "vCPU_hours": 0.48, "longest_run": "Our DFT code, B3LYP DFPT Γ-point phonons with their ground state (2 atoms, 6×6×6 k-mesh): 65 s on 16 vCPUs (Intel Xeon)"}, {"method": "HSE06", "program": "our DFT code", "structure_from": "HSE06", "calculation": "the dielectric response", "qualified_as": {"refractive index": "of the electrons alone, at long wavelengths", "birefringence": "of the electrons alone, at long wavelengths; in size"}, "values": {"static permittivity": 7.96, "electronic permittivity": 6.81, "refractive index": 2.61, "birefringence": 0.0}, "vCPU_hours": 0.19, "longest_run": "Our DFT code, HSE06 DFPT permittivity and Born charges with their ground state (2 atoms, 4×4×4 k-mesh, 6×6×6 k-mesh for the field's response in a reduced basis, 3×3×3 k-mesh for the exact exchange in that response): 22 s on 16 vCPUs (AMD EPYC)"}, {"method": "HSE06", "program": "our DFT code", "structure_from": "r²SCAN", "calculation": "the electrons' response", "qualified_as": {"electronic permittivity": "on the structure from r²SCAN", "refractive index": "on the structure from r²SCAN, of the electrons alone, at long wavelengths", "birefringence": "on the structure from r²SCAN, of the electrons alone, at long wavelengths; in size"}, "values": {"electronic permittivity": 6.78, "refractive index": 2.6, "birefringence": 0.0}, "vCPU_hours": 0.13, "longest_run": "Our DFT code, HSE06 DFPT permittivity and Born charges with their ground state (2 atoms, 4×4×4 k-mesh, 6×6×6 k-mesh for the field's response in a reduced basis, 3×3×3 k-mesh for the exact exchange in that response): 25 s on 16 vCPUs (AMD EPYC)"}, {"method": "HSE06+D3", "program": "our DFT code", "structure_from": "HSE06+D3", "calculation": "the dielectric response", "qualified_as": {"refractive index": "of the electrons alone, at long wavelengths", "birefringence": "of the electrons alone, at long wavelengths; in size"}, "values": {"static permittivity": 7.81, "electronic permittivity": 6.91, "refractive index": 2.63, "birefringence": 0.0}, "vCPU_hours": 0.16, "longest_run": "Our DFT code, HSE06 DFPT permittivity and Born charges with their ground state (2 atoms, 4×4×4 k-mesh, 6×6×6 k-mesh for the field's response in a reduced basis, 3×3×3 k-mesh for the exact exchange in that response): 19 s on 16 vCPUs (Intel Xeon)"}, {"method": "HSEsol", "program": "our DFT code", "structure_from": "HSEsol", "calculation": "the dielectric response", "qualified_as": {"refractive index": "of the electrons alone, at long wavelengths", "birefringence": "of the electrons alone, at long wavelengths; in size"}, "values": {"static permittivity": 7.95, "electronic permittivity": 6.86, "refractive index": 2.62, "birefringence": 0.0}, "vCPU_hours": 0.31, "longest_run": "Our DFT code, HSEsol DFPT permittivity and Born charges with their ground state (2 atoms, 4×4×4 k-mesh, 6×6×6 k-mesh for the field's response in a reduced basis, 3×3×3 k-mesh for the exact exchange in that response): 43 s on 16 vCPUs (Intel Xeon)"}, {"method": "PBE0", "program": "our DFT code", "structure_from": "PBE0", "calculation": "the dielectric response", "qualified_as": {"refractive index": "of the electrons alone, at long wavelengths", "birefringence": "of the electrons alone, at long wavelengths; in size"}, "caution": "Some of these results are doubtful; see the notes after them.", "values": {"static permittivity": 7.89, "electronic permittivity": 6.73, "refractive index": 2.59, "birefringence": 0.0}, "vCPU_hours": 0.23, "longest_run": "Our DFT code, r²SCAN DFPT permittivity and Born charges with their ground state (2 atoms, 6×6×6 k-mesh, 6×6×6 k-mesh for the field's response in a reduced basis): 34 s on 4 vCPUs (Intel Xeon)"}, {"method": "r²SCAN with independent particles and HSE06's gap", "program": "our DFT code", "structure_from": "r²SCAN", "calculation": "an absorption spectrum", "values": {"electronic permittivity": 6.69}, "vCPU_hours": 0.021, "longest_run": "Our DFT code, r²SCAN single point with independent-particle optics (2 atoms, 7×7×7 k-mesh, 10 empty bands): 5 s on 4 vCPUs (Intel Xeon)", "time_is_shared_with": ["r²SCAN with independent particles and HSE06's gap, at 589 nm", "r²SCAN with independent particles and HSE06's gap, at long wavelengths"]}, {"method": "r²SCAN with independent particles and HSE06's gap, at 589 nm", "program": "our DFT code", "structure_from": "r²SCAN", "calculation": "an absorption spectrum", "qualified_as": {"birefringence": "in size"}, "values": {"refractive index": 2.73, "birefringence": 0.0}, "vCPU_hours": 0.021, "longest_run": "Our DFT code, r²SCAN single point with independent-particle optics (2 atoms, 7×7×7 k-mesh, 10 empty bands): 5 s on 4 vCPUs (Intel Xeon)", "time_is_shared_with": ["r²SCAN with independent particles and HSE06's gap", "r²SCAN with independent particles and HSE06's gap, at long wavelengths"]}, {"method": "r²SCAN with independent particles and HSE06's gap, at long wavelengths", "program": "our DFT code", "structure_from": "r²SCAN", "calculation": "an absorption spectrum", "qualified_as": {"birefringence": "in size"}, "values": {"refractive index": 2.59, "birefringence": 0.0}, "vCPU_hours": 0.021, "longest_run": "Our DFT code, r²SCAN single point with independent-particle optics (2 atoms, 7×7×7 k-mesh, 10 empty bands): 5 s on 4 vCPUs (Intel Xeon)", "time_is_shared_with": ["r²SCAN with independent particles and HSE06's gap", "r²SCAN with independent particles and HSE06's gap, at 589 nm"]}, {"method": "r²SCAN0", "program": "our DFT code", "structure_from": "r²SCAN0", "calculation": "the dielectric response", "qualified_as": {"refractive index": "of the electrons alone, at long wavelengths", "birefringence": "of the electrons alone, at long wavelengths; in size"}, "caution": "Some of these results are doubtful; see the notes after them.", "values": {"static permittivity": 7.78, "electronic permittivity": 6.49, "refractive index": 2.55, "birefringence": 0.0}, "vCPU_hours": 0.26, "longest_run": "Our DFT code, r²SCAN0 DFPT Γ-point phonons with their ground state (2 atoms, 6×6×6 k-mesh): 17 s on 16 vCPUs (Intel Xeon)"}, {"method": "r²SCANh", "program": "our DFT code", "structure_from": "r²SCANh", "calculation": "the dielectric response", "qualified_as": {"refractive index": "of the electrons alone, at long wavelengths", "birefringence": "of the electrons alone, at long wavelengths; in size"}, "caution": "Some of these results are doubtful; see the notes after them.", "values": {"static permittivity": 7.97, "electronic permittivity": 6.68, "refractive index": 2.58, "birefringence": 0.0}, "vCPU_hours": 0.2, "longest_run": "Our DFT code, r²SCANh DFPT Γ-point phonons with their ground state (2 atoms, 6×6×6 k-mesh): 17 s on 16 vCPUs (Intel Xeon)"}], "GW and the Bethe–Salpeter equation": [{"method": "r²SCAN with independent particles and G₀W₀'s gap", "program": "our DFT code", "structure_from": "r²SCAN", "calculation": "an absorption spectrum", "values": {"electronic permittivity": 6.21}, "vCPU_hours": 0.41, "longest_run": "Our DFT code, G₀W₀@r²SCAN quasiparticle energies with their ground state (2 atoms, 2×2×2 k-mesh, 1,521 bands, 600 eV screening cutoff): 4.5 min on 4 vCPUs (Intel Xeon)", "time_is_shared_with": ["r²SCAN with independent particles and G₀W₀'s gap, at 589 nm", "r²SCAN with independent particles and G₀W₀'s gap, at long wavelengths"]}, {"method": "r²SCAN with independent particles and G₀W₀'s gap, at 589 nm", "program": "our DFT code", "structure_from": "r²SCAN", "calculation": "an absorption spectrum", "qualified_as": {"birefringence": "in size"}, "notes": ["A shift to G₀W₀'s gap, with no excitons to draw the absorption back down, tends to make the index and its dispersion too low, most where the gap is wide."], "values": {"refractive index": 2.6, "birefringence": 0.0}, "vCPU_hours": 0.41, "longest_run": "Our DFT code, G₀W₀@r²SCAN quasiparticle energies with their ground state (2 atoms, 2×2×2 k-mesh, 1,521 bands, 600 eV screening cutoff): 4.5 min on 4 vCPUs (Intel Xeon)", "time_is_shared_with": ["r²SCAN with independent particles and G₀W₀'s gap", "r²SCAN with independent particles and G₀W₀'s gap, at long wavelengths"]}, {"method": "r²SCAN with independent particles and G₀W₀'s gap, at long wavelengths", "program": "our DFT code", "structure_from": "r²SCAN", "calculation": "an absorption spectrum", "qualified_as": {"birefringence": "in size"}, "notes": ["A shift to G₀W₀'s gap, with no excitons to draw the absorption back down, tends to make the index and its dispersion too low, most where the gap is wide."], "values": {"refractive index": 2.49, "birefringence": 0.0}, "vCPU_hours": 0.41, "longest_run": "Our DFT code, G₀W₀@r²SCAN quasiparticle energies with their ground state (2 atoms, 2×2×2 k-mesh, 1,521 bands, 600 eV screening cutoff): 4.5 min on 4 vCPUs (Intel Xeon)", "time_is_shared_with": ["r²SCAN with independent particles and G₀W₀'s gap", "r²SCAN with independent particles and G₀W₀'s gap, at 589 nm"]}]}, "notes_on_the_results": {"notes_on_several_methods": [{"methods": ["LDA", "BLYP", "PBE", "PBEsol in our DFT code, on the structure from PBEsol", "revPBE", "RPBE", "PBE+D3", "revPBE+D3", "r²SCAN in our DFT code, on the structure from r²SCAN", "r²SCAN+D3"], "note": "The k-mesh may be coarse for the vibrations. It wasn't refined further, since a small error in their forces would change the static permittivity by under 4%."}, {"methods": ["B3LYP", "PBE0", "r²SCAN0", "r²SCANh"], "note": "The field's k-mesh was a little too coarse. So the response is corrected by two thirds of the change that r²SCAN shows from that mesh to a converged one, since HSE06's electronic permittivity changed by about that share in our tests."}]}}